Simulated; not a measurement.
{"formula": "Ba2Pd3Sn5", "space_group": "Ibam", "property": "Bader charges", "method": {"name": "r²SCAN, with Bader's analysis of the density", "program": "our DFT code", "known_error": "In our tests on over 100 crystals, our DFT code's and VASP's mean charges of an element differed by 0.01 e in the median, and by about 0.3 e at most, in perchlorates, where our DFT code's match a calculation with all the electrons."}, "notes": ["Sites are numbered by element in the order of the structure's list, and are given only where an element's atoms differ by 0.05 e or more.", "A Bader charge is not an oxidation state: in a salt it's usually smaller, and in an alloy it also counts how the atoms share the space.", "Our own script averages the atoms' charges, and gives any maximum of the density on a bond between two like atoms of a non-metal or metalloid to those atoms.", "Electrons between the atoms, as in an electride, count as an atom's unless the density has a maximum there.", "The values leave out spin–orbit coupling."], "structure": {"cell": {"a": 11.296, "b": 13.393, "c": 6.755}, "sites": [["Ba", "8j", 0.2423, 0.3667, 0], ["Pd", "4a", 0, 0, 0.25], ["Pd", "8j", 0.1157, 0.6287, 0], ["Sn", "4b", 0.5, 0, 0.25], ["Sn", "8g", 0, 0.245, 0.25], ["Sn", "8j", 0.1451, 0.1033, 0]], "relaxed_in": "r²SCAN", "starting_structure": "a calculated one from the Alexandria database"}, "values": {"mean_charges_e": {"Ba": 1.25, "Pd": -0.83, "Sn": 0.0}, "charges_of_unlike_sites_e": {"Pd1": -0.68, "Pd2": -0.9, "Sn1": 0.19, "Sn2": -0.06, "Sn3": -0.04}, "mean_basin_volumes_Å3": {"Ba": 26.6, "Pd": 24.1, "Sn": 26.0}}, "ground_state": {"method": "r²SCAN", "program": "our DFT code", "energy_above_hull_meV_per_atom": 3, "magnetic_order": "none"}, "run_times": {"this_property": ["Our DFT code, r²SCAN single point with Bader charges (20 atoms, 192 k-points): 46 s on 16 vCPUs (Intel Xeon)."]}}